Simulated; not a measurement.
{"formula": "Hg2Mn2SF6", "space_group": "Fd-3m", "property": "effective masses", "method": {"name": "r²SCAN+U without spin–orbit coupling or phonons, as the bare bands' conductivity masses, averaged over each edge's carriers at 300 K", "program": "The DFT code and BoltzTraP2 26.3.1"}, "notes": ["The distance to the next band is the least at one k-point, among the states within 0.1 eV of the edge.", "The masses are averaged over magnetic domains.", "The moments are held in their order, which a real crystal may have lost at 300 K. Another order, even of nearly the same energy, can halve or double a heavy mass.", "These masses can depend strongly on the U, and with the same U two codes differed by a quarter in one of our tests. Real carriers in such a crystal may hop as small polarons, which are left out.", "The remaining notes are on the crystal's structure and ground state.", "In our tests on five chlorides and bromides, the gap in r²SCAN with a U was up to 1.5 eV too narrow. We have tested no fluoride, whose gap may be several eV too narrow.", "r²SCAN+U can choose the wrong magnetic order, or give one to a crystal that really has none."], "caution": "Some of these results are doubtful; see the notes after them.", "structure": {"origin_choice": 2, "cell": {"a": 11.013}, "sites": [["Hg", "16c", 0, 0, 0], ["Mn", "16d", 0.5, 0.5, 0.5], ["S", "8a", 0.125, 0.125, 0.125], ["F", "48f", 0.4233, 0.125, 0.125]], "relaxed_in": "r²SCAN+U (U = 1.7 eV on Mn)", "starting_structure": "a measured one from the Crystallography Open Database"}, "values": {"electron_mass_mₑ": 0.44, "electron_density_of_states_mass_mₑ": 0.43, "effective_density_of_conduction_states_at_300_K_per_cm3": 7.1e+18, "conduction_bottom_at": "Γ", "distance_to_the_next_conduction_band_of_its_spin_eV": 2.42, "hole_mass_mₑ": 3.3, "hole_density_of_states_mass_mₑ": 5.2, "effective_density_of_valence_states_at_300_K_per_cm3": 3e+20, "valence_top_at": "Γ", "distance_to_the_next_valence_band_of_its_spin_eV": 0.26}, "ground_state": {"method": "r²SCAN+U", "program": "dft", "energy_above_hull_meV_per_atom": 0, "magnetic_order": "antiferromagnetic"}, "notes_on_the_results": {"notes": ["The gap of these bands, 0.18 eV, is well under HSE06's, 1.23, so their edges may be other states than the real ones, or have other shapes.", "The real crystal may be a metal, without these band edges."], "on_the_method": {"known_error": "We have no test on magnets or on bands as narrow as its holes', whose masses depend strongly on the functional and the U, and whose real carriers often hop as small polarons."}}, "run_times": {"this_property": ["r²SCAN+U single point with band energies, 5 runs (22 atoms, 5×5×5 k-mesh, spin-polarised): from 23 s (bands at 46 k-points) to 66 s (bands at 320 k-points) on 16 vCPUs (AMD EPYC), summing to 4.3 min.", "BoltzTraP2, band interpolation and Boltzmann transport (22 atoms, 8 bands, 368 irreducible k-points): 5 s on 4 vCPUs (Intel Xeon).", "Together these used 70 vCPU-minutes."]}}